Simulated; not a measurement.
{"formula": "YRu2Ga2", "space_group": "I4/mmm", "property": "plasma frequency and Fermi velocity", "method": {"name": "r²SCAN", "program": "The DFT code and BoltzTraP2 26.3.1", "known_error": "In our tests on 28 metals, its plasma frequencies missed the measured ones by 13% in the median and were mostly too high, most of all in the magnets Fe and FeSn, at 1.7 and 2.6 times the measured."}, "notes": ["BoltzTraP2 interpolated the bands from 302 irreducible k-points. The sums over the Fermi surface are at 300 K, without spin–orbit coupling. The plasma frequency is Drude's, unscreened. All electrons are taken to have one mean free path λ, which isn't calculated. Correlations that make electrons heavier are left out.", "These are the figures of the magnetic order that is given, and can change much with that order.", "The remaining notes are on the crystal's structure and ground state.", "r²SCAN can give a metal moments that are too large, or that the real one lacks, and can choose the wrong order."], "caution": "The crystal's structure or ground state is in some doubt; see the notes after the results.", "structure": {"cell": {"a": 3.971, "c": 22.41}, "sites": [["Y", "4e", 0, 0, 0.1263], ["Ru", "4d", 0, 0.5, 0.25], ["Ru", "4e", 0, 0, 0.4333], ["Ga", "4c", 0, 0.5, 0], ["Ga", "4e", 0, 0, 0.3212]], "relaxed_in": "r²SCAN", "starting_structure": "a calculated one from the Alexandria database"}, "values": {"plasma_frequency_eV": 4.32, "rms_fermi_velocity_1e5_m_per_s": 5.24, "resistivity_times_mean_free_path_1e-16_ohm_m2": 14.7, "lowest_plasma_frequency_eV": 1.9, "highest_plasma_frequency_eV": 5.11, "resistivity_times_mean_free_path_along_best_axis_1e-16_ohm_m2": 10.5, "resistivity_times_mean_free_path_along_worst_axis_1e-16_ohm_m2": 67.0, "spin_polarisation_of_current_percent": 9}, "ground_state": {"method": "r²SCAN", "program": "dft", "energy_above_hull_meV_per_atom": 42, "magnetic_order": "ferromagnetic", "kind_of_order_is_decided_in_this_method": false}, "notes_on_the_results": {"notes": ["The plasma frequency is 5.11 eV in the ab plane and 1.90 along c, with a root mean square of 4.32.", "The resistivity times λ is 10.5 × 10⁻¹⁶ Ω m² in the ab plane and 67.0 along c, with a harmonic mean of 14.7.", "The mean plasma frequency is 3.18 eV for the majority spin and 2.91 eV for the minority spin, which add in squares. In these sums the two spins have 0.22 and 0.24 states per eV and atom, with root-mean-square velocities of 5.59 and 4.91 × 10⁵ m/s. With one relaxation time, the current's spin polarisation is 9%, in favour of the majority spin.", "The remaining notes are on the crystal's structure and ground state.", "The magnetic order is undecided, since the lowest states are too close to rank with confidence.", "The ground state leaves out spin–orbit coupling, which is strong on Ru, and can change or remove the moments, and with them the order and any gap."]}, "run_times": {"this_property": ["r²SCAN single point with band energies, 5 runs (10 atoms, 784 k-points, spin-polarised): from 21 s (bands at 65 k-points) to 54 s (bands at 320 k-points) on 16 vCPUs (AMD EPYC), summing to 3.1 min.", "BoltzTraP2, band interpolation and Boltzmann transport, 3 runs (10 atoms, 19 bands): from 11 s (65 irreducible k-points) to 15 s (302 irreducible k-points) on 4 vCPUs (AMD EPYC), summing to 41 s.", "Together these used 53 vCPU-minutes."]}}